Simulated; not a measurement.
{"formula": "NbAl3", "space_group": "I4/mmm", "property": "relaxed structure and ground state", "method": {"name": "r²SCAN", "program": "dft", "in_general": "The crystal is relaxed with density functional theory in a plane-wave PAW code, using r²SCAN, a meta-GGA functional, with spin. DFT starts from a learned potential's guess (PET-MAD or PET-OMat) where that lies near the starting structure, and from the starting structure too where the guess goes far. A few collinear magnetic orders are tried wherever a moment survives, and the relaxation keeps the starting symmetry unless such an order lowers it. All this is at 0 K, for perfectly ordered crystals, without zero-point energy, spin–orbit coupling, a Hubbard U or long-range dispersion forces."}, "values": {"volume_Å3_per_atom": 15.76, "density_g_per_cm3": 4.58, "formation_energy_eV_per_atom": -0.481, "cohesive_energy_eV_per_atom": 4.78, "band_gap_eV": 0.0, "magnetic_order": "none"}, "structure": {"cell": {"a": 3.834, "c": 8.578}, "sites": [["Nb", "2a", 0, 0, 0], ["Al", "2b", 0, 0, 0.5], ["Al", "4d", 0, 0.5, 0.25]], "relaxed_in": "r²SCAN", "starting_structure": "a calculated one from the Materials Project", "before_relaxation": {"space_group": "I4/mmm", "cell": {"a": 3.834, "c": 8.585}, "sites": [["Nb", "2a", 0, 0, 0], ["Al", "2b", 0, 0, 0.5], ["Al", "4d", 0, 0.5, 0.25]]}}, "notes_on_the_results": {"notes": ["Relaxed NbAl₃: space group I4/mmm, 4 atoms in the primitive cell, 15.76 Å³ per atom, 4.58 g/cm³", "Neighbours: Nb has 12 Al (4 at 2.71 and 8 at 2.88 Å) [cuboctahedron]. Al1 has 4 Nb at 2.71 Å and 8 Al at 2.88 Å [cuboctahedron]. Al2 has 8 Al (4 at 2.71 and 4 at 2.88 Å) and 4 Nb at 2.88 Å [cuboctahedron]. The shortest Nb–Nb distance is 3.83 Å.", "Formation energy: −0.481 eV per atom, from bcc Nb (space group Im-3m) and fcc Al (space group Fm-3m).", "Cohesive energy: 4.78 eV per atom, from free atoms. The elements' own are Nb 6.43, Al 3.59. The calculated values leave out spin–orbit coupling, which lowers the cohesive energy of this crystal by 0.02 eV per atom, to 4.76. That estimate has only the changes in the elements' own cohesive energies.", "Magnetism: no moments survive from a start with parallel spins.", "Band gap (r²SCAN): none, as the valence and conduction bands overlap, by at least 0.32 eV. The density of states at the Fermi level, averaged over about 0.1 eV, is 0.13 per eV per atom."]}, "run_times": {"this_calculation": ["r²SCAN single point, 3 runs (4 atoms): from 4 s (147 k-points, spin-polarised) to 7 s (512 k-points, light settings) on 4 vCPUs, summing to 17 s.", "r²SCAN relaxation (4 atoms, 600 k-points, 4 steps): 10 s on 4 vCPUs (AMD EPYC 7R43).", "r²SCAN relaxation (4 atoms, 3,456 k-points, 5 steps): 5 s on 16 vCPUs (AMD EPYC).", "r²SCAN single point with band energies, 4 runs (4 atoms, 800 k-points): from 4 s (bands at 278 k-points) to 8 s (bands at 969 k-points) on 4 vCPUs, summing to 22 s.", "Together these used 4.6 vCPU-minutes."]}}